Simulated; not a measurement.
{"formula": "ZrAl2Ge2", "space_group": "Cmcm", "property": "Bader charges", "method": {"name": "r²SCAN, with Bader's analysis of the density", "program": "our DFT code", "known_error": "In our tests on over 100 crystals, our DFT code's and VASP's mean charges of an element differed by 0.01 e in the median, and by about 0.3 e at most, in perchlorates, where our DFT code's match a calculation with all the electrons."}, "notes": ["Sites are numbered by element in the order of the structure's list, and are given only where an element's atoms differ by 0.05 e or more.", "A Bader charge is not an oxidation state: in a salt it's usually smaller, and in an alloy it also counts how the atoms share the space.", "Our own script averages the atoms' charges, and gives any maximum of the density on a bond between two like atoms of a non-metal or metalloid to those atoms.", "Electrons between the atoms, as in an electride, count as an atom's unless the density has a maximum there."], "values": {"mean_charges_e": {"Zr": 1.47, "Al": 0.42, "Ge": -1.16}, "charges_of_unlike_sites_e": {"Al1": 0.46, "Al2": 0.39, "Ge1": -1.74, "Ge2": -0.57}, "mean_basin_volumes_Å3": {"Zr": 14.8, "Al": 13.8, "Ge": 22.3}}, "structure": {"cell": {"a": 3.826, "b": 23.693, "c": 3.837}, "sites": [["Zr", "4c", 0, 0.1579, 0.25], ["Al", "4c", 0, 0.5454, 0.25], ["Al", "4c", 0, 0.9554, 0.25], ["Ge", "4c", 0, 0.3746, 0.25], ["Ge", "4c", 0, 0.7499, 0.25]], "relaxed_in": "r²SCAN", "starting_structure": "a calculated one from the Alexandria database"}, "ground_state": {"method": "r²SCAN", "program": "our DFT code", "energy_above_hull_meV_per_atom": 96, "magnetic_order": "none"}, "run_times": {"this_property": ["Our DFT code, r²SCAN single point with Bader charges (10 atoms, 640 k-points): 11 s on 16 vCPUs (AMD EPYC)."]}}